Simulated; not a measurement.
{"formula": "NaSc(CN2)2", "space_group": "Pbcn", "property": "electric field gradients and quadrupole couplings", "method": {"name": "r²SCAN", "program": "dft", "known_error": "In our tests on 74 crystals, 83 quadrupole couplings of various elements lay typically 10% from the measured ones, and within 25% four times in five, though small ones can be far off."}, "notes": ["The gradients are for atoms at rest. Vzz is the tensor's principal value of largest size. A coupling is the size of eQVzz/h, for the isotope's tabulated quadrupole moment Q (Stone, IAEA, INDC(NDS)-0833, 2021). A site's number counts its element's sites in the structure's order.", "The remaining notes are on the crystal's structure and ground state.", "The gap in r²SCAN is typically 20 to 30% too narrow, by our tests."], "caution": "Some of these results are doubtful; see the notes after them.", "structure": {"cell": {"a": 9.663, "b": 7.094, "c": 5.919}, "sites": [["Na", "4c", 0, 0.1203, 0.25], ["Sc", "4c", 0, 0.6223, 0.25], ["C", "8d", 0.2446, 0.3716, 0.0903], ["N", "8d", 0.1194, 0.4016, 0.0657], ["N", "8d", 0.1328, 0.1566, 0.614]], "relaxed_in": "r²SCAN", "starting_structure": "a calculated one from the Open Quantum Materials Database"}, "values": {"sites": {"Na": {"Vzz_1e21_V_per_m2": 0.59, "asymmetry": 0.87, "Vzz_axis": "at 54° to its shortest bond (to N)", "isotope": "23Na", "quadrupole_coupling_size_MHz": 1.48, "highest_NQR_line_MHz": 0.828}, "Sc": {"Vzz_1e21_V_per_m2": 0.68, "asymmetry": 0.85, "isotope": "45Sc", "quadrupole_coupling_size_MHz": 3.6, "highest_NQR_line_MHz": 0.713}, "C": {"Vzz_1e21_V_per_m2": -4.13, "asymmetry": 0.02}, "N1": {"Vzz_1e21_V_per_m2": 2.36, "asymmetry": 0.27, "isotope": "14N", "quadrupole_coupling_size_MHz": 1.17, "highest_NQR_line_MHz": 0.954}, "N2": {"Vzz_1e21_V_per_m2": -0.6, "asymmetry": 0.89, "isotope": "14N", "quadrupole_coupling_size_MHz": 0.297, "highest_NQR_line_MHz": 0.289}}}, "ground_state": {"method": "r²SCAN", "program": "dft", "energy_above_hull_meV_per_atom": 0, "magnetic_order": "none"}, "notes_on_the_results": {"notes": ["Where the asymmetry is near 1, Vzz's sign and axis say little."]}, "run_times": {"this_property": ["r²SCAN single point with electric field gradients (32 atoms, 96 k-points): 8 s on 16 vCPUs (Intel Xeon)."]}}